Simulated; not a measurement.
{"compound": "Al2(C7H8NO)2(Me)4", "formula": "C18H28Al2N2O2", "g_per_mol": 358.4, "ligands_with_charges_guessed_from_their_bond_lengths": {"C7H8NO": "CC([O-])c1ccccn1, bound by 1 N and 1 O to 2 metal atoms in the start", "Me": "[CH3-], bound by 1 C in the start"}, "crystal": "This packing is hypothetical. The start is the measured structure of Ga2(C7H8NO)2(Me)4 (at 120 K, Horeglad et al., 2016, doi:10.1039/C5PY02005K; COD 1542285), with its Ga replaced by Al. A real crystal of the compound, if there is one, may pack or join in another way, which would probably make it less volatile. As it's used here, it's in P2/c and is made of molecules, with 2 C18H28Al2N2O2 in a primitive cell.", "method": "Plane-wave PAW DFT in VASP 6.6.1, at 520 eV, without spin–orbit coupling. rev-vdW-DF2 relaxed the crystal, with its cell and in its starting symmetry unless a mode at Γ proved clearly unstable, and the free molecule. r²SCAN-D4, r²SCAN+rVV10 and, in all but the dearest crystals, PBE0-D4 are single points on those structures. The compound is taken to stay this crystal and to evaporate whole: melting, other crystal forms, the loss of a ligand and decomposition weren't calculated, so a value doesn't show that it can be sublimed. Each molecule is in a cube that keeps it over 9 Å from its images, with a dipole correction. The crystal's k-mesh is 2×2×1 for its energies, in a primitive cell of 8.0×8.4×14.3 Å, and repeats over at least 10.5 Å for its relaxation. PBE0's exact exchange is cut off at 7 Å in both phases. No other size of molecule was tried in the vapour. Its vibrations weren't calculated, so it has no vapour pressure, and the crystal's stability is untested.", "known_errors": ["In a check against measurements, rev-vdW-DF2 met our marks for enthalpies and temperatures, but missed our mark for changes between like compounds. They're mostly halides, carbonyls, cyclopentadienyls and β-diketonates, with no amide or alkoxide. Some vibrations, single points and gases' shapes were redone after its first scores.", "On 69 measured crystals the enthalpy's mean error was 13% in rev-vdW-DF2, 13% in r²SCAN-D4, 19% in r²SCAN+rVV10 and 11% in PBE0-D4, with biases of +8%, +3%, +17% and +3%. Part of that is the measurements', as two of one compound differ by 13% on average, in the 39 that have several. In rev-vdW-DF2 the change between 92 like pairs was off by 14 kJ/mol (81% of its mean size), with the right sign in 40 of the 53 changes of 10 kJ/mol or more.", "On 29, the kelvins at which a measured pressure is reached were off by 8%, 12%, 8% and 12%, in that order of methods, and the pressures by a mean 1.0, 1.6, 1.0 and 1.7 powers of ten. For the 16 metal-organics, hypothetical packings included, log10 of the calculated pressure over the measured one averaged +1.2, +1.9, +0.1 and +2.4, and 9 M(acac)3's entropies of sublimation were 12 to 20% too high, which r²SCAN+rVV10's high enthalpies offset.", "Hypothetical packings were off by 24% in 25 enthalpies and 15% in 6 temperatures, in rev-vdW-DF2. The worst temperature, ZrBr4's, was off by -44%.", "A second DFT program, our DFT code, repeated 44 early crystals' static energies on the same structures. It differed by a mean 1.5% in r²SCAN+rVV10, but was always lower in rev-vdW-DF2: by 4 to 7% for compounds with carbon, and by up to 18% for halides.", "In small crystals, 680 eV (six tested) or finer grids (five) moved the static energies by 0.6% at most. Another 3 Å on the least vacuum and the mesh's least repeat (eleven) moved them by up to 0.3%, or 2% in SbI3. A larger cell for the vibrations moved six crystals' entropies by up to 1.6%, and their lowest optical modes by up to 7%, but in 39 whose first cell had forces of over 0.04 eV/Å it moved the entropy by up to 6%, and in 17 of those a low mode by 10 to 58%. ", "For a random 30 early molecules of over 35 atoms, a longer search of the gas's shapes, from another seed, gained at most 0.6 kJ/mol (0.3% of the static energy). "], "spin": {"net_unpaired_electrons": "0", "about": "No other spin of the crystal's own molecule was calculated. The monomer's spin was chosen separately."}, "sublimation": [{"change": "Al2(C7H8NO)2(Me)4, crystal → Al2(C7H8NO)2(Me)4, gas", "static_energy_kJ_per_mol": {"rev-vdW-DF2": 160.7, "r²SCAN-D4": 150.5, "r²SCAN+rVV10": 166.2, "PBE0-D4": 145.8, "range": "20.4 kJ/mol, 13% of their mean size"}, "enthalpy_at_298_K_kJ_per_mol_guessed_as_2RT_less": {"rev-vdW-DF2": 155.7, "r²SCAN-D4": 145.5, "r²SCAN+rVV10": 161.2, "PBE0-D4": 140.8, "range": "20.4 kJ/mol, 14% of their mean size"}}, {"change": "1/2 Al2(C7H8NO)2(Me)4, crystal → AlC9H14NO (the monomer), gas", "static_energy_kJ_per_mol": {"rev-vdW-DF2": 146.5, "r²SCAN-D4": 146.1, "r²SCAN+rVV10": 155.7, "PBE0-D4": 142.1, "range": "13.6 kJ/mol, 9% of their mean size"}, "enthalpy_at_298_K_kJ_per_mol_guessed_as_2RT_less": {"rev-vdW-DF2": 141.5, "r²SCAN-D4": 141.1, "r²SCAN+rVV10": 150.8, "PBE0-D4": 137.1, "range": "13.7 kJ/mol, 10% of their mean size"}}], "parts_of_the_first_static_energy_kJ_per_mol": {"parting_the_rigid_molecules_in_rev-vdW-DF2": 168.6, "their_relaxing_in_the_gas_in_rev-vdW-DF2": -8.0, "the_D4_term_of_r²SCAN-D4": 90.7, "the_D4_term_of_PBE0-D4": 151.5}, "in_rev-vdW-DF2": {"mean_bonds_Å": {"relaxed_crystal": {"Al–N": 2.146, "Al–O": 1.92, "Al–C": 2.004}, "gas": {"Al–N": 2.146, "Al–O": 1.921, "Al–C": 1.994}}, "crystal": {"density_g_per_cm3": 1.248, "short_contacts_between_molecules_Å": {"H···H": 2.15, "C···C": 3.33, "C···H": 2.83, "Al···C": 4.23}, "space_group": "P2/c", "hall_symbol": "-P 2yc", "cell_Å_and_degrees": [8.004, 8.436, 15.347, 90.0, 113.031, 90.0], "fractional_sites": "Al 0.6766 0.7781 0.3384; O 0.4237 0.7684 0.3005; N 0.6492 0.7306 0.4695; C 0.5691 0.6457 0.6239; C 0.7491 0.6567 0.6327; C 0.4302 0.6802 0.5372; C 0.7837 0.6996 0.5539; C 0.4758 0.7223 0.4613; C 0.2548 0.9281 0.3704; C 0.3366 0.7665 0.3648; C 0.8512 0.5977 0.3578; C 0.7725 0.9994 0.3668; H 0.5382 0.6093 0.6843; H 0.8610 0.6312 0.6998; H 0.2877 0.6737 0.5276; H 0.9224 0.7097 0.5574; H 0.1889 0.9257 0.4213; H 0.1532 0.9615 0.3006; H 0.3629 0.0183 0.3928; H 0.2278 0.6758 0.3426; H 0.7834 0.4804 0.3448; H 0.9580 0.5925 0.4302; H 0.9225 0.6063 0.3091; H 0.6599 0.0848 0.3348; H 0.8350 0.0252 0.4434; H 0.8755 0.0282 0.3380"}, "gas": {"Al2(C7H8NO)2(Me)4": {"search": "The learned potential OrbMol-v2 relaxed 16 shaken starts, with any groups turned, and no other isomer tried. DFT relaxed the shape that it has in the crystal's start, and the potential's lowest. They ended within 0.3 kJ/mol.", "ligand_atoms_at_bonding_distance": "Al has 2 C and 1 N and 2 O (×2)", "dipole_D": 1.17, "structure_Å": "Al 1.253 -0.683 -0.517; Al -1.079 0.885 0.595; O 0.418 -0.272 1.116; O 0.054 0.822 -0.903; N 1.947 -2.254 0.770; N -2.208 1.949 -0.888; C 2.505 -4.292 2.566; C -3.552 3.070 -3.040; C 3.036 -4.324 1.273; C -4.154 3.020 -1.778; C 1.703 -3.221 2.944; C -2.268 2.562 -3.199; C 2.729 -3.285 0.406; C -3.447 2.447 -0.730; C 1.448 -2.208 2.015; C -1.618 2.010 -2.092; C 1.367 -0.086 3.339; C 0.797 2.611 -2.361; C 0.633 -0.969 2.320; C -0.203 1.470 -2.126; C 0.429 -1.997 -1.776; C 3.045 0.103 -0.887; C -2.537 -0.462 0.823; C -0.891 2.411 1.861; H 2.715 -5.100 3.270; H -4.085 3.501 -3.889; H 3.671 -5.145 0.941; H -5.158 3.410 -1.613; H 1.272 -3.164 3.945; H -1.768 2.584 -4.169; H 3.104 -3.260 -0.620; H -3.869 2.368 0.275; H 1.531 -0.622 4.286; H 0.774 0.816 3.540; H 2.343 0.219 2.929; H 0.606 3.116 -3.320; H 1.819 2.209 -2.369; H 0.714 3.348 -1.548; H -0.342 -1.283 2.747; H -0.124 0.740 -2.957; H 1.109 -2.818 -2.068; H 0.073 -1.542 -2.717; H -0.453 -2.474 -1.309; H 3.883 -0.580 -0.658; H 3.164 0.392 -1.947; H 3.212 1.019 -0.292; H -2.612 -1.102 -0.076; H -3.536 -0.014 0.971; H -2.376 -1.146 1.676; H -1.616 3.225 1.683; H 0.116 2.864 1.796; H -1.028 2.101 2.913"}, "AlC9H14NO (the monomer)": {"search": "The learned potential OrbMol-v2 relaxed 24 shaken starts, with its groups turned and its ligands swung about the metal. DFT relaxed the shape that it has in the crystal's start, and the potential's lowest. They ended within 0.3 kJ/mol.", "net_unpaired_electrons": 0, "ligand_atoms_at_bonding_distance": "Al has 2 C and 1 N and 1 O", "dipole_D": 6.49, "structure_Å": "Al -0.138 1.288 -1.127; O 0.020 1.842 0.556; N -0.168 -0.571 -0.329; C -0.215 -2.906 1.153; C -0.345 -2.952 -0.239; C -0.057 -1.677 1.783; C -0.318 -1.760 -0.945; C -0.033 -0.511 1.013; C 1.502 1.023 2.284; C 0.145 0.896 1.570; C -1.890 1.587 -1.985; C 1.483 1.410 -2.249; H -0.238 -3.827 1.738; H -0.470 -3.898 -0.767; H 0.043 -1.610 2.868; H -0.422 -1.729 -2.032; H 1.596 0.320 3.126; H 1.599 2.048 2.666; H 2.319 0.839 1.569; H -0.656 1.039 2.332; H -2.734 1.362 -1.311; H -2.021 0.971 -2.893; H -2.010 2.636 -2.307; H 2.393 1.088 -1.713; H 1.407 0.794 -3.163; H 1.665 2.444 -2.590"}}}, "run_times": ["r²SCAN single point on a molecule, to choose its spin, in VASP, 2 runs (26 to 52 atoms): 65 to 73 s each on 16 vCPUs (AMD EPYC).", "rev-vdW-DF2 relaxation of a crystal and its cell in VASP (104 atoms): 252 s on 16 vCPUs (Intel Xeon).", "single points on a crystal, up to r²SCAN+rVV10, in VASP (104 atoms): 169 s on 16 vCPUs (AMD EPYC).", "single points on a crystal, up to PBE0, in VASP (104 atoms): 709 s on 16 vCPUs (AMD EPYC).", "rev-vdW-DF2 single point on a molecule in its crystal's shape, in VASP (52 atoms): 123 s on 16 vCPUs (AMD EPYC).", "a search of a molecule's shapes, with the learned potential OrbMol-v2, 3 runs (26 to 52 atoms): 57 to 104 s each on 8 vCPUs (AMD EPYC).", "rev-vdW-DF2 relaxation of a molecule in VASP, 4 runs (26 to 52 atoms): 284 to 1,278 s each on 16 vCPUs (AMD EPYC).", "single points on a molecule, up to r²SCAN+rVV10, in VASP, 2 runs (26 to 52 atoms): 218 to 574 s each on 16 vCPUs (AMD EPYC, Intel Xeon).", "single points on a molecule, up to PBE0, in VASP, 2 runs (26 to 52 atoms): 228 to 267 s each on 16 vCPUs (AMD EPYC)."]}